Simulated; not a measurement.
{"formula": "Y3TaN4", "space_group": "Cmmm", "property": "Bader charges", "method": {"name": "r²SCAN, with Bader's analysis of the density", "program": "our DFT code", "known_error": "In our tests on over 100 crystals, our DFT code's and VASP's mean charges of an element differed by 0.01 e in the median, and by about 0.3 e at most, in perchlorates, where our DFT code's match a calculation with all the electrons."}, "notes": ["Sites are numbered by element in the order of the structure's list, and are given only where an element's atoms differ by 0.05 e or more.", "A Bader charge is not an oxidation state: in a salt it's usually smaller, and in an alloy it also counts how the atoms share the space.", "Our own script averages the atoms' charges, and gives any maximum of the density on a bond between two like atoms of a non-metal or metalloid to those atoms.", "Electrons between the atoms, as in an electride, count as an atom's unless the density has a maximum there.", "The values leave out spin–orbit coupling."], "values": {"mean_charges_e": {"Y": 1.84, "Ta": 2.2, "N": -1.93}, "charges_of_unlike_sites_e": {"Y1": 1.76, "Y2": 1.88}, "mean_basin_volumes_Å3": {"Y": 12.8, "Ta": 11.8, "N": 13.9}}, "structure": {"cell": {"a": 6.725, "b": 9.443, "c": 3.333}, "sites": [["Y", "2a", 0, 0, 0], ["Y", "4f", 0.25, 0.25, 0.5], ["Ta", "2b", 0.5, 0, 0], ["N", "4h", 0.2725, 0, 0.5], ["N", "4i", 0, 0.2668, 0]], "relaxed_in": "r²SCAN", "starting_structure": "a calculated one from the Alexandria database"}, "ground_state": {"method": "r²SCAN", "program": "our DFT code", "energy_above_hull_meV_per_atom": 67, "magnetic_order": "none"}, "run_times": {"this_property": ["Our DFT code, r²SCAN single point with Bader charges (8 atoms, 864 k-points): 17 s on 4 vCPUs (AMD EPYC)."]}}